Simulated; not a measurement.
{"formula": "In2AsSe", "space_group": "R-3m", "property": "electric field gradients and quadrupole couplings", "method": {"name": "r²SCAN", "program": "dft", "known_error": "In our tests on 74 crystals, 83 quadrupole couplings of various elements lay typically 10% from the measured ones, and within 25% four times in five, though small ones can be far off."}, "notes": ["The gradients are for atoms at rest. Vzz is the tensor's principal value of largest size. A coupling is the size of eQVzz/h, for the isotope's tabulated quadrupole moment Q (Stone, IAEA, INDC(NDS)-0833, 2021).", "Spin–orbit coupling is left out, which can move the gradients at and beside In. In our tests it moved some heavy elements' by next to nothing, and Bi's in Bi₂Se₃ by over half."], "caution": "Some of these results are doubtful; see the notes after them.", "structure": {"cell": {"a": 4.069, "c": 19.889}, "sites": [["In", "6c", 0, 0, 0.2556], ["As", "3a", 0, 0, 0], ["Se", "3b", 0, 0, 0.5]], "relaxed_in": "r²SCAN", "starting_structure": "a calculated one from the Alexandria database"}, "values": {"sites": {"In": {"Vzz_1e21_V_per_m2": 2.28, "asymmetry": 0.0, "isotope": "115In", "quadrupole_coupling_size_MHz": 42.6, "highest_NQR_line_MHz": 7.1}, "As": {"Vzz_1e21_V_per_m2": 0.97, "asymmetry": 0.0, "Vzz_axis": "along c", "isotope": "75As", "quadrupole_coupling_size_MHz": 7.3, "highest_NQR_line_MHz": 3.65}, "Se": {"Vzz_1e21_V_per_m2": -0.93, "asymmetry": 0.0}}}, "ground_state": {"method": "r²SCAN", "program": "dft", "energy_above_hull_meV_per_atom": 117, "magnetic_order": "none"}, "notes_on_the_results": {"notes": ["By Löwdin's projections, As's p orbital along the axis of Vzz holds 1.24 electrons, and the two across it 1.24 each on average. These counts move charge from anions to cations, so they compare only between sites with like neighbours, and to about 0.03 electron. In our tests an imbalance of under 0.2 electron followed the gradient poorly.", "At In and Se, a coarser mesh of k-points may change the gradient by up to a quarter, or by 0.04 × 10²¹ V/m² where it is small."]}, "run_times": {"this_property": ["r²SCAN single point with electric field gradients (4 atoms, 10,976 k-points): 18 s on 16 vCPUs (AMD EPYC).", "r²SCAN single point with electric field gradients (4 atoms, 4,000 k-points): 29 s on 4 vCPUs (AMD EPYC).", "r²SCAN single point (4 atoms, 2,048 k-points): 22 s on 4 vCPUs (AMD EPYC).", "Together these used 8.2 vCPU-minutes."]}}